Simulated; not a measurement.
{"molecule": "InMe(iPr)", "what": "The cross section and rate for the ionisation of isopropyl(methyl)indium by electrons, with its polarisability, in the gas", "formula": "C4H10In", "ligands": {"Me": "methyl", "iPr": "isopropyl"}, "about": "Each species is calculated as one molecule in vacuum, in its lowest form found. Molecules are chosen to fill series, and some have never been made.", "series": ["The ions of MMe(iPr), in the gas", "The ions of InMeX, in the gas", "The ions of InMe₂₋ₙ(iPr)ₙ, in the gas"], "method": {"structure": "The lowest form found of the neutral, a doublet, from starts that the learned potential OrbMol-v2 proposed. It was relaxed in ωB97X-D3(BJ), in PySCF.", "cross_section": "The binary-encounter-Bethe (BEB) model of Kim and Rudd (Phys. Rev. A 50, 3954), a formula with no fitted constant, on the binding and kinetic energies of Hartree–Fock orbitals from PySCF 2.15.1. Those are in def2-TZVP. The level with the largest share (100%) of the orbital that ωB97X-D3(BJ)'s ion lacks is moved to ωB97M-V's vertical ionisation energy, as is any that lies above that, and the others keep Hartree–Fock's energies, which are often too deep. The rates depend strongly on those levels, so they're rougher than the peak. It's the total over all the ions that a collision gives, but leaves out excitation followed by autoionisation. Orbitals of like energies are listed together. Atoms beyond Ne have that basis uncontracted, and SBKJC core potentials, after Huo and Kim (Chem. Phys. Lett. 319, 576). Ionisation from those cores is left out.", "on_G₀W₀'s_levels": "The same sum, on ωB97X-D3(BJ)'s orbitals in that basis, with their binding energies from PySCF's G₀W₀ (density-fitted, by analytic continuation), and with no level moved. Each estimates a band of the photoelectron spectrum, without spin–orbit coupling, though beyond about 20 eV a real band often breaks up into satellites. Levels that DFT puts deeper than 40 eV only keep DFT's energies, and are marked so. A level's make-up is Löwdin's, in the free atoms' orbitals. Each spin has levels of its own, which only roughly stand for the ion's multiplets.", "dipole_and_polarisability": "ωB97M-V without its VV10 term, in PySCF, with all electrons in x2c-TZVPPall and diffuse functions. The polarisability is the electronic part alone, from the dipole in small static fields."}, "checks_against_measurements": ["On 13 measured peak cross sections of main-group molecules (etchants, CO2 and halides of Si, Ga, Ge and Sn), BEB on Hartree–Fock's levels is off by a mean of 1.54 Å² (20.6%), and it misses the limits that were set beforehand (20% in values, 50% in their differences, and 85% of those with the right sign). Its mean signed error is -9.8%, and its largest is 3.71 Å². Its differences between related molecules are 38% off, and 10 of the 11 that are clearly not zero have the right sign. On those 13, BEB on G₀W₀'s levels is off by 22.7%, and misses the limits too. On 7 more (alcohols, oxides of nitrogen and C2H2), which are too few to judge, the two are off by 12.5% and 20.6%, or 16.1% and 19.5% with a rough value for SiMe4.", "The rates, and the cross sections away from the peak, aren't checked.", "On 240 measured photoelectron bands up to 20 eV, of 50 small closed-shell molecules with no metal (matched in order), G₀W₀ is off by a mean of 0.24 eV (1.6%) and at most 1.0 eV, which passes the limit of 3% that was set beforehand. On 58 measured first bands of closed shells, many with heavy atoms, G₀W₀ is off by a mean of 0.15 eV (1.3%) and at most 0.5 eV, which passes the limit of 3% that was set beforehand. Radicals' aren't checked.", "On 16 measured polarisabilities (of hydrides, halides, three metallocenes and OsO4), ωB97M-V is off by a mean of 0.31 Å³ (3.6%), which passes the limit of 6% that was set beforehand, as do its trends. It had no case like this one, so this counts as unchecked."], "vertical_ionisation_energy_eV": {"ωB97M-V": 6.64, "PBE0-D3(BJ)": 6.59, "r²SCAN-D4": 6.62, "B2GP-PLYP-D3(BJ)": 6.56, "CCSD(T)": 6.58}, "Hartree–Fock_orbitals_[binding_eV,kinetic_eV,electrons]": [[7.1, 22.0, 1, "moved to the ionisation energy"], [8.4, 30.4, 1], [9.6, 32.1, 1], [11.7, 24.9, 1], [12.7, 25.1, 1], [12.9, 29.5, 2], [12.9, 33.8, 2], [14.4, 26.0, 5], [14.6, 25.5, 1], [15.0, 27.8, 2], [16.1, 23.9, 2], [16.5, 24.3, 2], [20.9, 34.6, 2], [24.3, 39.9, 2], [25.1, 35.8, 2], [27.2, 118.1, 9], [27.6, 115.5, 1], [28.5, 46.0, 2], [96.7, 89.6, 6], [144.0, 59.7, 2], [305.1, 436.0, 8]], "BEB_cross_section_Å²": {"8 eV": 0.306, "10 eV": 0.924, "12 eV": 1.63, "15 eV": 3.1, "20 eV": 6.54, "30 eV": 11.2, "50 eV": 15.1, "70 eV": 15.9, "100 eV": 15.4, "200 eV": 12.2, "500 eV": 7.23, "1000 eV": 4.41}, "its_peak": {"eV": 72, "Å²": 15.9}, "BEB_rate_coefficient_for_Maxwellian_electrons_m³_per_s": {"kT = 2 eV": {"value": 1.1e-15, "with_the_methods'_highest_and_lowest_ionisation_energies": [1.1e-15, 1.1e-15]}, "kT = 3 eV": {"value": 5.6e-15, "with_the_methods'_highest_and_lowest_ionisation_energies": [5.6e-15, 5.7e-15]}, "kT = 5 eV": {"value": 2.7e-14, "with_the_methods'_highest_and_lowest_ionisation_energies": [2.7e-14, 2.7e-14]}, "kT = 10 eV": {"value": 1.2e-13, "with_the_methods'_highest_and_lowest_ionisation_energies": [1.2e-13, 1.2e-13]}}, "on_G₀W₀'s_levels": {"G₀W₀_levels_[binding_eV,kinetic_eV,electrons,make-up]": [[6.8, 24.6, 1, "39% In 5p, 25% C 2p"], [8.3, 31.7, 1, "67% C 2p"], [8.9, 33.0, 1, "69% C 2p"], [11.5, 25.4, 1, "48% C 2p, 37% In 5s"], [12.0, 30.5, 2, "57% C 2p, 39% H 1s"], [12.1, 25.4, 1, "45% C 2p, 40% In 5s"], [12.1, 34.4, 2, "75% C 2p, 22% H 1s"], [13.6, 26.6, 6, "58% C 2p, 38% H 1s"], [14.0, 28.7, 2, "69% C 2p, 28% H 1s"], [15.0, 24.6, 2, "66% C 2p, 26% H 1s"], [15.3, 24.6, 2, "68% C 2p, 25% H 1s"], [18.7, 36.0, 2, "32% C 2s, 31% H 1s"], [21.3, 45.2, 2, "44% C 2s, 36% H 1s"], [22.2, 38.4, 2, "47% C 2s, 33% H 1s"], [23.6, 117.0, 7, "95% In 4d"], [23.9, 114.3, 3, "93% In 4d"], [24.6, 40.6, 2, "59% C 2s, 22% H 1s"], [84.5, 89.9, 6, "100% In 4p", "DFT's"], [127.6, 60.5, 2, "99% In 4s", "DFT's"], [279.2, 435.5, 8, "99% C 1s", "DFT's"]], "BEB_cross_section_Å²": {"8 eV": 0.242, "10 eV": 0.907, "12 eV": 1.62, "15 eV": 3.59, "20 eV": 7.47, "30 eV": 12.8, "50 eV": 16.9, "70 eV": 17.6, "100 eV": 17.0, "200 eV": 13.4, "500 eV": 7.92, "1000 eV": 4.83}, "its_peak": {"eV": 70, "Å²": 17.6}, "BEB_rate_coefficient_for_Maxwellian_electrons_m³_per_s": {"kT = 2 eV": 1.1e-15, "kT = 3 eV": 5.9e-15, "kT = 5 eV": 3e-14, "kT = 10 eV": 1.4e-13}, "agreement": "Its first level, at 6.79 eV, is 2% above ωB97M-V's vertical ionisation energy. Its peak is 11% above that on Hartree–Fock's levels, and its rate at kT = 3 eV is 7% above theirs."}, "in_ωB97M-V": {"dipole_moment_D": 0.4, "mean_polarisability_Å³": 15.6}, "atoms_in_ωB97X-D3(BJ)_Å": "In 0.000 0.000 0.000; C 1.949 -0.815 -0.574; H 1.813 -1.805 -1.041; H 2.636 -0.912 0.278; H 2.411 -0.147 -1.321; C -1.039 0.285 -2.867; C -1.570 -0.270 -1.542; C -1.901 -1.761 -1.639; H -0.101 -0.213 -3.169; H -0.836 1.368 -2.815; H -1.764 0.129 -3.688; H -2.469 0.289 -1.240; H -2.326 -2.156 -0.700; H -1.007 -2.364 -1.878; H -2.640 -1.958 -2.439", "run_times": ["ωB97X-D3(BJ) relaxations of a neutral species, with its vibrations, and its single points in four functionals and with spin–orbit coupling, and its ions at that structure, its Hartree–Fock orbitals and its dipole in small fields, in PySCF (15 atoms): 473 s on 8 vCPUs (AMD EPYC).", "ωB97X-D3(BJ) single points of a neutral and its cation, with the neutral's Hartree–Fock orbitals and G0W0 levels, in PySCF (15 atoms): 109 s on 4 vCPUs (Intel Xeon)."]}